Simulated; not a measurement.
{"formula": "BaSeO4", "space_group": "P2_1/c", "property": "band gap", "method": {"name": "HSE06, without phonons or spin–orbit coupling, but for the values that name the coupling", "program": "dft"}, "notes": ["Coordinates of k are in the reciprocal axes of the conventional cell."], "structure": {"cell": {"a": 7.165, "b": 7.687, "c": 9.114, "beta": 127.55}, "sites": [["Ba", "4e", 0.1774, 0.1618, 0.2809], ["Se", "4e", 0.3027, 0.6693, 0.1897], ["O", "4e", 0.1149, 0.6672, 0.6192], ["O", "4e", 0.2013, 0.5109, 0.2441], ["O", "4e", 0.3119, 0.6197, 0.018], ["O", "4e", 0.4272, 0.2225, 0.1359]], "relaxed_in": "r²SCAN", "starting_structure": "a calculated one from the Alexandria database"}, "values": {"band_gap_eV": 6.09, "gap_type": "indirect", "valence_top_at": "zone-boundary point k = (0.5, 0, 0)", "conduction_bottom_at": "Γ", "least_direct_gap_eV": 6.16, "least_direct_gap_at": "Γ", "band_gap_with_spin_orbit_eV": 6.09}, "ground_state": {"method": "r²SCAN", "program": "dft", "energy_above_hull_meV_per_atom": 6, "band_gap_eV": 4.81, "magnetic_order": "none"}, "notes_on_the_results": {"notes": ["Spin–orbit coupling doesn't change the gap in r²SCAN on this structure, and so is taken not to change HSE06's.", "The remaining notes are on the crystal's structure and ground state.", "The crystal lies 6 meV per atom above another structure of this formula, a measured one (COD 8102886) in space group Pnma."], "on_the_method": {"known_error": "In our tests on 19 crystals other than halides to which it gave over 6 eV, HSE06 missed the measured gap, mostly an edge of absorption, by 0.65 eV on average, and was usually too narrow."}}, "run_times": {"this_property": ["HSE06 single point with band energies (24 atoms, 16 k-points, bands at 5 k-points): 29 s on 16 vCPUs (AMD EPYC).", "r²SCAN+SOC single point with band energies (24 atoms, 24 k-points, with a search for the band edges over many further k-points): 30 s on 16 vCPUs (AMD EPYC).", "Together these used 16 vCPU-minutes.", "Of these, the runs added for a study of the band edges with spin–orbit coupling (methods run: r²SCAN+SOC) used 8.0 vCPU-minutes.", "A calculation may also rest on runs that weren't added for it."]}}